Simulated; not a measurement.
{"material": "amorphous SiO₂/largely crystalline HfO₂ with an oxide layer of 50% Tc and 50% Yb", "family": "dipole layers between amorphous silica and largely crystalline hafnia", "design": {"dopant": "Tc", "codopant": "Yb", "share": 50}, "added_cations_1e14_per_cm2": {"Tc": 3.63, "Yb": 3.63}, "method": "Learned potentials made this structure. NEP89 quenched the two films, and PET-MAD relaxed them, and then, with every mass set to 25 u, melted the middle of the stack at 5000 K, held it at 3200 K for 4.5 ps, cooled it to 1400 K in 9 ps and then to 100 K, and relaxed it. r²SCAN in VASP at 420 eV (PAW, Γ point, dipole correction) then relaxed it for up to 12 steps, towards 0.12 eV/Å. Atoms tagged 0 stayed where the potentials put them, and those tagged 2 moved as one body. A threshold shift is the vacuum step of a blank, which is the same stack with a layer of HfO₂, less this stack's. The learned potential is poor for open 4f shells, so it melted Lu in place of Yb, and only the DFT relaxation tells the two apart. There Yb is trivalent, with its 4f electrons held in the core, so their levels are left out of the gap. In trials with Tc alone, no chain of bonds joined the silica to the hafnia in 8 of 11 cells. The shift of such a cell is that of two separate faces with the oxide between them, and not of a bonded gate stack. Our DFT code has no PAW file of Eu, Gd or Yb with 4f in the core, so VASP calculated these cells. The undoped ones are our DFT code's.", "check_against_measurements": "This method missed its check: for six elements, differences between mean shifts were 0.32 V off, where 0.25 was allowed and predicting no change gives 0.44. That supports a large change's direction, and not its size. The other quantities are unchecked. No measured shift was compared for Tc. No measured shift was compared for Yb.", "limits": "There is no silicon channel, gate metal or fixed charge, and the layer was put at the interface by hand. The potentials have no explicit long-range electrostatics. PET-MAD's energies favour large dipoles more than r²SCAN's do, so it probably exaggerates differences between layers. The slab's free faces can set its gap. The melt's height is fixed by an assumed volume for each oxide, which the added thickness mostly repeats.", "note": "This is one small glass. Its step scatters from glass to glass by 0.6 to 1.2 V, depending on the layer, so only the mean of many is a prediction. A state's shares are of its weight inside VASP's PAW spheres, and another division would give other shares.", "zero_of_the_shifts": "The blank only adds HfO₂ to HfO₂, which should shift nothing, yet its vacuum step lies 0.26 ± 0.05 V from that of the stack with no layer, for an unknown cause. So the zero of these shifts is unsure by about that much, and those from the blank were mostly more negative than the measured ones.", "r2SCAN": {"vacuum_step_hafnia_less_silica_eV": -2.275, "slab_gap_eV": 0.922, "highest_filled_state_shares": {"O": 0.94, "Si": 0.01, "Hf": 0.0, "Tc": 0.0, "Yb": 0.05}, "lowest_empty_state_shares": {"O": 0.36, "Si": 0.0, "Hf": 0.02, "Tc": 0.6, "Yb": 0.02}, "threshold_shift_V": 0.38, "largest_force_left_eV_per_angstrom": 0.904, "dopants": {"Tc": {"effective_coordination_number": 4.01, "oxygen_bond_angstrom": 1.723, "share_of_its_oxygens_on_Si": 0.12, "share_of_its_oxygens_on_Hf": 0.18}, "Yb": {"effective_coordination_number": 4.94, "oxygen_bond_angstrom": 2.169, "share_of_its_oxygens_on_Si": 0.33, "share_of_its_oxygens_on_Hf": 0.43}}, "Si_O_Si_bridges": 44, "oxygens_on_one_Si": 8, "O_O_bonds": 0}, "structure_from_the_learned_potentials": {"cell_angstrom": [10.5, 10.5, 31.0], "elements": "O O O O Si Si O Si Si Si Si O O Si O O O O Si O O O Si O O O Si Si O Si Si Si Si O O O O Si O O O Si O Si O O O O Si O O O O O O Si Si O Si O O O O O Si O O O O Si O O Hf O O O O O O O O O O O O O O Hf O Hf O Hf O O Hf O O O O O Hf Hf O Hf O O O O O Hf O Hf Hf Hf O Hf O Hf O Hf O O O O O O Hf Hf Hf O Hf O O O Hf Hf Hf O O O O Hf Hf O O Tc O O O O O O Tc O Tc Tc Yb O O O O O Yb O O O O O O Yb Yb O", "tags": "1110011010111111010010010010010001010111011110111000001101001110101001011121111211222112221122121211212122222221122212121212111222121121211211121111111111111111111111111111", "positions_angstrom": [[1.801, 3.164, 10.656], [3.497, 8.069, 20.039], [0.108, 6.741, 13.555], [1.158, 9.436, 7.41], [10.282, 9.322, 8.216], [5.394, 10.225, 14.044], [0.441, 0.471, 19.803], [3.871, 9.848, 6.724], [10.426, 5.691, 12.395], [7.702, 5.45, 6.676], [3.765, 0.237, 9.592], [4.36, 7.324, 11.063], [1.117, 5.596, 11.271], [8.07, 0.412, 13.187], [5.996, 4.53, 14.963], [0.17, 9.539, 12.335], [6.388, 6.367, 6.476], [10.443, 1.294, 10.862], [8.786, 3.986, 9.069], [4.925, 8.612, 6.554], [10.305, 4.39, 9.353], [4.45, 1.598, 9.046], [5.206, 7.167, 7.237], [8.352, 10.49, 11.618], [5.641, 7.363, 8.802], [8.546, 9.056, 5.636], [4.33, 8.778, 11.781], [4.771, 2.083, 7.532], [7.656, 3.997, 5.941], [1.258, 4.555, 10.032], [1.164, 9.407, 5.798], [3.706, 4.853, 8.132], [9.131, 0.048, 6.039], [4.711, 5.044, 9.418], [3.899, 6.18, 7.197], [7.966, 3.775, 10.427], [9.299, 10.493, 7.669], [7.732, 5.014, 11.469], [6.492, 0.727, 13.405], [5.698, 9.958, 15.612], [9.624, 7.906, 7.756], [9.907, 10.264, 11.152], [9.429, 5.285, 17.521], [8.848, 3.448, 13.531], [4.67, 9.936, 10.666], [0.422, 7.996, 5.39], [2.325, 0.634, 10.151], [6.497, 5.937, 11.054], [5.299, 6.416, 10.09], [3.931, 3.467, 7.301], [6.352, 2.299, 7.4], [4.395, 0.877, 6.489], [0.125, 0.099, 5.333], [2.744, 9.601, 5.54], [3.071, 8.624, 15.99], [1.497, 1.65, 11.086], [9.46, 7.758, 6.12], [1.556, 9.967, 14.503], [7.792, 2.586, 6.747], [8.871, 6.288, 5.9], [7.579, 4.22, 12.884], [10.202, 4.14, 13.001], [5.34, 8.89, 13.068], [8.246, 1.367, 5.757], [6.012, 0.222, 17.049], [8.867, 2.793, 7.958], [9.031, 5.969, 11.558], [2.251, 5.004, 8.831], [7.91, 5.144, 8.281], [2.521, 10.451, 13.278], [3.472, 9.816, 8.312], [10.218, 9.401, 9.804], [1.964, 6.026, 20.076], [5.711, 9.505, 18.177], [1.408, 9.479, 25.664], [3.066, 0.749, 20.16], [5.956, 4.234, 19.993], [8.363, 6.022, 22.028], [8.455, 4.151, 20.109], [6.65, 5.98, 25.667], [5.066, 1.501, 17.295], [8.975, 6.83, 19.722], [1.722, 7.728, 23.848], [9.466, 9.483, 25.615], [9.462, 5.988, 25.622], [0.828, 4.343, 20.022], [0.435, 9.47, 21.855], [5.503, 0.731, 25.236], [4.253, 4.238, 23.654], [8.095, 5.984, 24.145], [0.412, 6.015, 21.848], [4.69, 7.767, 21.587], [4.253, 0.731, 23.65], [6.978, 4.233, 23.852], [7.09, 2.551, 20.481], [6.977, 0.732, 23.851], [3.154, 5.944, 21.771], [4.209, 5.991, 25.613], [8.351, 0.886, 19.913], [9.72, 7.631, 16.615], [5.507, 4.232, 25.239], [4.465, 0.824, 21.573], [6.977, 7.732, 23.854], [4.459, 4.195, 21.502], [1.726, 0.731, 23.847], [9.505, 0.732, 23.661], [9.464, 2.482, 25.616], [6.652, 9.482, 25.667], [1.723, 4.234, 23.842], [2.841, 9.48, 24.131], [4.21, 9.483, 25.604], [9.703, 0.638, 21.496], [1.927, 9.522, 20.383], [0.26, 0.73, 25.242], [9.504, 4.234, 23.662], [5.502, 7.732, 25.24], [3.941, 0.425, 13.918], [0.261, 4.231, 25.243], [6.267, 7.663, 20.085], [0.258, 7.729, 25.246], [8.37, 9.369, 21.658], [1.407, 5.977, 25.666], [5.645, 9.576, 21.646], [1.407, 2.484, 25.659], [0.862, 7.767, 19.99], [3.088, 2.537, 22.019], [1.802, 2.442, 20.144], [2.843, 5.982, 24.134], [8.093, 9.482, 24.144], [4.21, 2.483, 25.604], [9.896, 4.26, 21.527], [6.651, 2.482, 25.663], [0.302, 2.399, 21.603], [5.852, 0.974, 20.014], [8.095, 2.482, 24.142], [9.893, 7.696, 21.531], [2.842, 2.484, 24.129], [5.651, 2.552, 21.92], [8.331, 2.388, 22.05], [9.505, 7.729, 23.661], [5.662, 5.934, 21.855], [7.128, 5.841, 20.456], [6.867, 9.705, 19.99], [4.252, 7.73, 23.652], [3.414, 3.767, 19.798], [4.571, 5.371, 15.243], [8.827, 1.865, 13.451], [3.462, 4.281, 16.042], [1.959, 1.308, 12.597], [0.299, 9.956, 16.615], [3.138, 9.5, 22.064], [8.757, 3.82, 15.175], [8.721, 7.329, 17.957], [1.819, 2.324, 18.211], [8.731, 3.828, 16.95], [2.077, 9.982, 16.476], [10.311, 8.71, 14.171], [9.745, 2.564, 17.49], [7.171, 3.638, 17.529], [2.744, 0.992, 16.242], [4.936, 6.688, 16.312], [2.851, 9.16, 12.33], [3.675, 2.966, 17.734], [8.461, 9.013, 18.582], [7.57, 0.637, 17.171], [2.38, 9.55, 18.199], [7.195, 6.685, 17.643], [8.566, 9.8, 14.216], [2.889, 6.181, 18.379], [4.023, 7.909, 17.92], [9.45, 0.434, 18.026], [3.93, 5.934, 13.794]]}, "structure_after_r2SCAN": {"cell_angstrom": [10.5, 10.5, 31.0], "elements": "O O O O Si Si O Si Si Si Si O O Si O O O O Si O O O Si O O O Si Si O Si Si Si Si O O O O Si O O O Si O Si O O O O Si O O O O O O Si Si O Si O O O O O Si O O O O Si O O Hf O O O O O O O O O O O O O O Hf O Hf O Hf O O Hf O O O O O Hf Hf O Hf O O O O O Hf O Hf Hf Hf O Hf O Hf O Hf O O O O O O Hf Hf Hf O Hf O O O Hf Hf Hf O O O O Hf Hf O O Tc O O O O O O Tc O Tc Tc Yb O O O O O Yb O O O O O O Yb Yb O", "tags": "1110011010111111010010010010010001010111011110111000001101001110101001011121111211222112221122121211212122222221122212121212111222121121211211121111111111111111111111111111", "positions_angstrom": [[1.844, 3.156, 10.693], [3.254, 7.206, 20.036], [0.152, 6.704, 13.563], [1.158, 9.436, 7.41], [10.282, 9.322, 8.216], [5.439, 10.105, 14.074], [0.314, -0.316, 19.857], [3.871, 9.848, 6.724], [10.46, 5.67, 12.383], [7.702, 5.45, 6.676], [3.785, 0.229, 9.591], [4.347, 7.296, 11.058], [1.147, 5.587, 11.27], [8.111, 0.406, 13.249], [5.979, 3.702, 15.024], [0.256, 9.561, 12.309], [6.388, 6.367, 6.476], [10.487, 1.316, 10.915], [8.786, 3.986, 9.069], [4.925, 8.612, 6.554], [10.312, 4.348, 9.392], [4.45, 1.598, 9.046], [5.206, 7.167, 7.237], [8.396, 10.5, 11.685], [5.641, 7.363, 8.802], [8.546, 9.056, 5.636], [4.363, 8.758, 11.751], [4.771, 2.083, 7.532], [7.656, 3.997, 5.941], [1.278, 4.531, 10.035], [1.164, 9.407, 5.798], [3.706, 4.853, 8.132], [9.131, 0.048, 6.039], [4.716, 5.037, 9.418], [3.899, 6.18, 7.197], [7.981, 3.784, 10.448], [9.299, 10.493, 7.669], [7.741, 5.036, 11.472], [6.536, 0.657, 13.535], [5.675, 9.631, 15.607], [9.624, 7.906, 7.756], [9.934, 10.288, 11.153], [9.652, 4.624, 17.771], [8.855, 3.464, 13.515], [4.708, 9.919, 10.651], [0.422, 7.996, 5.39], [2.372, 0.615, 10.23], [6.52, 5.963, 11.041], [5.306, 6.408, 10.08], [3.931, 3.467, 7.301], [6.352, 2.299, 7.4], [4.395, 0.877, 6.489], [0.125, 0.099, 5.333], [2.744, 9.601, 5.54], [2.944, 7.944, 15.923], [1.549, 1.645, 11.149], [9.46, 7.758, 6.12], [1.672, 9.834, 14.576], [7.792, 2.586, 6.747], [8.871, 6.288, 5.9], [7.589, 4.275, 12.918], [10.225, 4.12, 12.984], [5.397, 8.846, 13.018], [8.246, 1.367, 5.757], [5.998, -0.364, 17.135], [8.867, 2.793, 7.958], [9.055, 5.973, 11.584], [2.251, 5.004, 8.831], [7.91, 5.144, 8.281], [2.582, 10.425, 13.337], [3.472, 9.816, 8.312], [10.201, 9.426, 9.808], [1.765, 5.208, 20.063], [5.656, 8.804, 18.122], [1.196, 8.635, 25.636], [2.908, -0.1, 20.159], [5.769, 3.412, 19.992], [8.16, 5.207, 22.014], [8.274, 3.346, 20.136], [6.438, 5.136, 25.639], [5.146, 0.952, 17.558], [8.697, 6.082, 19.741], [1.51, 6.884, 23.82], [9.254, 8.64, 25.587], [9.25, 5.144, 25.594], [0.664, 3.492, 20.065], [0.239, 8.632, 21.845], [5.291, -0.113, 25.208], [4.041, 3.394, 23.626], [7.883, 5.14, 24.117], [0.215, 5.198, 21.809], [4.471, 6.921, 21.568], [4.04, -0.113, 23.622], [6.766, 3.389, 23.824], [6.907, 1.726, 20.469], [6.765, -0.112, 23.823], [2.951, 5.093, 21.742], [3.996, 5.147, 25.585], [8.243, 0.141, 19.904], [10.364, 6.951, 17.089], [5.295, 3.388, 25.211], [4.299, -0.033, 21.571], [6.765, 6.889, 23.826], [4.262, 3.351, 21.486], [1.514, -0.113, 23.819], [9.293, -0.112, 23.633], [9.252, 1.638, 25.588], [6.439, 8.639, 25.639], [1.511, 3.391, 23.814], [2.628, 8.636, 24.103], [3.998, 8.639, 25.576], [9.516, -0.173, 21.501], [1.736, 8.682, 20.388], [0.048, -0.114, 25.214], [9.292, 3.391, 23.634], [5.29, 6.888, 25.212], [4.003, 0.363, 14.006], [0.049, 3.387, 25.215], [6.016, 6.797, 19.93], [0.046, 6.885, 25.218], [8.18, 8.531, 21.586], [1.195, 5.133, 25.638], [5.457, 8.68, 21.585], [1.195, 1.64, 25.631], [0.619, 6.942, 19.941], [2.89, 1.686, 22.003], [1.61, 1.588, 20.189], [2.631, 5.138, 24.106], [7.881, 8.638, 24.116], [3.998, 1.639, 25.576], [9.709, 3.438, 21.537], [6.439, 1.638, 25.635], [0.106, 1.573, 21.617], [5.738, 0.092, 20.095], [7.883, 1.638, 24.114], [9.699, 6.87, 21.554], [2.63, 1.64, 24.101], [5.44, 1.724, 21.885], [8.123, 1.555, 22.041], [9.293, 6.885, 23.633], [5.458, 5.119, 21.834], [6.914, 5.012, 20.458], [6.71, 8.857, 19.967], [4.04, 6.887, 23.624], [3.21, 2.911, 19.797], [4.566, 4.556, 15.301], [8.814, 1.882, 13.516], [3.394, 3.467, 16.016], [1.999, 1.294, 12.683], [0.292, 9.418, 16.533], [2.951, 8.646, 22.044], [8.837, 3.876, 15.181], [8.99, 6.762, 18.052], [1.528, 1.458, 18.226], [8.796, 3.443, 16.878], [2.098, 9.325, 16.52], [10.377, 8.707, 14.081], [9.579, 1.966, 17.121], [7.233, 3.338, 17.448], [3.05, 0.194, 16.506], [4.897, 5.836, 16.458], [2.911, 9.16, 12.364], [3.453, 2.14, 17.726], [8.577, 8.392, 18.572], [7.574, -0.036, 17.294], [2.221, 8.724, 18.21], [7.673, 6.309, 17.116], [8.653, 9.813, 14.279], [2.714, 5.345, 18.371], [3.869, 7.054, 17.962], [9.498, -0.042, 18.032], [4.014, 5.197, 13.858]]}, "run_times": ["melt and quench of 2 cells with the learned potential PET-MAD, 64 runs (172 atoms): 3,918 to 6,129 s each on 4 vCPUs (AMD EPYC).", "r²SCAN relaxation in VASP, 125 runs (172 atoms): 1,512 to 23,569 s each on 16 vCPUs (AMD EPYC, Intel Xeon).", "HSE06 single point in VASP, 4 runs (172 atoms): 1,584 to 2,868 s each on 16 vCPUs (AMD EPYC).", "r²SCAN relaxation in VASP, with no result as it passed its time limit, 2 runs: 24,004 s each on 16 vCPUs (AMD EPYC)."]}